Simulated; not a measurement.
{"formula": "C16H14N4O3S", "space_group": "P-1", "property": "Bader charges", "method": {"name": "r²SCAN+rVV10, with Bader's analysis of the density", "program": "our DFT code", "known_error": "In our tests on over 100 crystals, our DFT code's and VASP's mean charges of an element differed by 0.01 e in the median, and by about 0.3 e at most, in perchlorates, where our DFT code's match a calculation with all the electrons."}, "notes": ["Sites are numbered by element in the order of the structure's list, and are given only where an element's atoms differ by 0.05 e or more.", "A Bader charge is not an oxidation state: in a salt it's usually smaller, and in an alloy it also counts how the atoms share the space.", "Our own script averages the atoms' charges, and gives any maximum of the density on a bond between two like atoms of a non-metal or metalloid to those atoms."], "caution": "The crystal's structure or ground state is in some doubt; see the notes after the results.", "values": {"mean_charges_e": {"C": 0.19, "H": 0.11, "O": -0.73, "N": -0.62, "S": 0.12}, "charges_of_unlike_sites_e": {"C1": -0.01, "C2": 0.44, "C3": 0.52, "C4": -0.03, "C5": -0.02, "C6": 0.02, "C7": 0.0, "C8": -0.02, "C9": 0.0, "C10": 0.22, "C11": 1.03, "C12": 0.92, "C13": -0.02, "C14": 0.01, "C15": -0.09, "C16": -0.02, "H1": 0.07, "H2": 0.09, "H3": 0.02, "H4": 0.04, "H5": 0.47, "H6": 0.11, "H7": 0.07, "H8": 0.06, "H9": 0.09, "H10": 0.08, "H11": 0.1, "H12": 0.15, "H13": 0.11, "H14": 0.1, "O1": -1.17, "O2": -0.5, "O3": -0.51, "N1": -1.33, "N2": 0.36, "N3": -0.76, "N4": -0.75}, "mean_basin_volumes_Å3": {"C": 10.0, "H": 5.8, "O": 14.8, "N": 13.1, "S": 26.0}}, "structure": {"cell": {"a": 7.515, "b": 8.007, "c": 14.161, "alpha": 93.78, "beta": 105.31, "gamma": 114.81}, "sites": [["C", "2i", 0.1727, 0.0817, 0.2589], ["C", "2i", 0.161, 0.6321, 0.1852], ["C", "2i", 0.1853, 0.9138, 0.2677], ["C", "2i", 0.2077, 0.2034, 0.3429], ["C", "2i", 0.2314, 0.8683, 0.3618], ["C", "2i", 0.2536, 0.1598, 0.4378], ["C", "2i", 0.2347, 0.0043, 0.9756], ["C", "2i", 0.2642, 0.991, 0.4457], ["C", "2i", 0.2518, 0.8607, 0.9247], ["C", "2i", 0.2813, 0.1706, 0.9406], ["C", "2i", 0.2905, 0.2872, 0.5263], ["C", "2i", 0.2856, 0.509, 0.6212], ["C", "2i", 0.3174, 0.8847, 0.8408], ["C", "2i", 0.3438, 0.1974, 0.8565], ["C", "2i", 0.3491, 0.7331, 0.7908], ["C", "2i", 0.3615, 0.0532, 0.807], ["H", "2i", 0.1349, 0.5707, 0.1091], ["H", "2i", -0.1372, 0.8842, 0.8142], ["H", "2i", 0.0397, 0.5386, 0.2127], ["H", "2i", 0.2043, 0.3357, 0.3342], ["H", "2i", 0.1382, 0.4452, 0.4627], ["H", "2i", 0.1862, 0.9868, 0.0413], ["H", "2i", 0.3117, 0.6528, 0.233], ["H", "2i", 0.2478, 0.7416, 0.37], ["H", "2i", 0.2182, 0.7307, 0.9515], ["H", "2i", 0.3009, 0.9572, 0.519], ["H", "2i", 0.2836, 0.6022, 0.8164], ["H", "2i", 0.3775, 0.3273, 0.8296], ["H", "2i", 0.4865, 0.2253, 0.1957], ["H", "2i", 0.5919, 0.9273, 0.2593], ["O", "2i", 0.1527, 0.8065, 0.181], ["O", "2i", 0.2253, 0.3036, 0.0723], ["O", "2i", 0.2819, 0.46, 0.9558], ["N", "2i", 0.2273, 0.425, 0.5238], ["N", "2i", 0.2616, 0.3213, -0.0071], ["N", "2i", 0.3855, 0.2918, 0.6196], ["N", "2i", 0.3819, 0.4323, 0.6801], ["S", "2i", 0.2314, 0.6902, 0.6555]], "relaxed_in": "r²SCAN+rVV10", "starting_structure": "a measured one from the Crystallography Open Database"}, "ground_state": {"method": "r²SCAN+rVV10", "program": "our DFT code", "energy_above_hull_meV_per_atom": 328, "magnetic_order": "none"}, "notes_on_the_results": {"notes": ["The remaining notes are on the crystal's structure and ground state.", "The crystal's relaxation moved far from the starting structure.", "Its volume ends 6% smaller and its cell's c ends 13% longer than in the measured structure from which it began. The calculation leaves out thermal and zero-point expansion.", "In our tests on crystals of molecules, so narrow a gap in r²SCAN+rVV10 was typically 25 to 40% narrower than HSE06's, which may itself be too narrow."]}, "run_times": {"this_property": ["Our DFT code, r²SCAN+rVV10 single point with Bader charges (76 atoms, 75 k-points): 2.1 min on 16 vCPUs (Intel Xeon)."]}}